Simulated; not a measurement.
{"formula": "WRu3", "space_group": "Pmm2", "property": "optical response and colour of a metal", "method": {"name": "r²SCAN", "program": "dft", "known_error": "In our tests on 21 metals, its reflectance near 633 nm missed the measured one by 4 percentage points in the median, but by 19 to 28 in copper, TiN and AuAl₂, and in an earlier test by 38 in VN."}, "notes": ["The spectrum is that of independent particles, without local fields or spin–orbit coupling. The free electrons' damping isn't calculated, but taken as 0.1 eV. The transitions between bands are smeared by 0.1 eV, and their lifetimes, which would smooth peaks and dips, are left out.", "A reflectance is a flat surface's at normal incidence, and the colour is that of its mirror reflection in daylight. They and ε are means over polarisations. The film is free-standing and has that mean ε, and the sunlight is AM1.5G. The sphere is far smaller than the wavelength, and a value for a range is a mean over photon energy.", "The lowest plasmon is taken as the first energy at which ε₁ rises through zero with an ε₂ under 2, or under 5 if that zero is sharp. The strongest peak of energy loss can lie far higher. Over 8 eV ε₁ often grazes zero, so the plasmon can be many eV wide, and another zero could have counted. Its energy hasn't been tested against measurement."], "caution": "The crystal's structure or ground state is in some doubt; see the notes after the results.", "structure": {"cell": {"a": 2.76, "b": 4.34, "c": 4.704}, "sites": [["W", "1a", 0, 0, 0], ["Ru", "1b", 0, 0.5, 0.3389], ["Ru", "1c", 0.5, 0, 0.4891], ["Ru", "1d", 0.5, 0.5, 0.8341]], "relaxed_in": "r²SCAN", "starting_structure": "a calculated one from the Alexandria database"}, "values": {"unscreened_plasma_energy_of_free_electrons_eV": 6.54, "least_unscreened_plasma_energy_over_polarisations_eV": 6.02, "polarisation_of_plasmon_and_onset": "along a", "lowest_plasmon_eV": 10.76, "interband_onset_eV": null, "reflectance_percent": {"450 nm": 65, "550 nm": 65, "633 nm": 64, "650 nm": 64}, "permittivity_at_633_nm": {"ε1": -0.53, "ε2": 39}, "interband_ε2": {"0.5 eV": 112, "0.75 eV": 63, "1 eV": 52, "1.25 eV": 50, "1.5 eV": 44, "2 eV": 38, "3 eV": 31, "5 eV": 14}, "plasmonic_quality_−ε1/ε2_at_633_nm": 0.01, "colour_CIELAB": {"L*": 84, "a*": -1, "b*": 0, "C*": 1}, "sunlight_absorbed_by_an_opaque_piece_percent": 31, "daylight_through_a_10_nm_film_percent": 10, "width_of_hyperbolic_range_eV": 0.0, "absorption_of_a_small_sphere_in_water_um2_per_um3": {"400 to 700 nm": 7.3, "700 to 1350 nm": 2.9}, "mean_interband_ε2_from_800_to_2500_nm": 59}, "ground_state": {"method": "r²SCAN", "program": "dft", "energy_above_hull_meV_per_atom": 40, "magnetic_order": "none"}, "notes_on_the_results": {"notes": ["The free electrons' plasma energy is 6.54 eV (7.3 along a, 6.2 along b and 6.0 along c). The plasmon is given for light polarised along a, where the crystal conducts best. That polarisation's ε₁ first rises through zero at 1.28 eV, but with an ε₂ of 45 that is too damped to count as a plasmon. The lowest zero that is sharp, or has little loss, is the plasmon at 10.76 eV.", "For light polarised along a, the ε₂ of the transitions between bands is already over 1 at 0.3 eV, the lowest energy that is looked at, so no onset is given. A clear window, in which it stays under 1 just above the plasmon, is looked for only where the plasmon lies under 5 eV.", "At 633 nm, by axis, ε is −1.2 + 47i along a, −7.6 + 35i along b and 7.2 + 34i along c. Depending on the polarisation, it reflects 67% along a, 66% along b and 59% along c, a contrast of 7 points by the unrounded values.", "The absorption of a small sphere of it in water has no strong, clear peak between 0.5 and 5 eV, but rises to 29 μm² per μm³ by 5 eV. The sphere's plasmon needs ε₁ near −3.5 and a small ε₂.", "From 1.28 eV to 2.80 eV, ε₁ is negative for one polarisation and positive for another. But to count as hyperbolic it has to be larger in size than ε₂ in both, and no such range is 0.05 eV wide. Within that stretch it comes nearest at 1.96 eV, where ε is −1.2 + 47i along a, −7.6 + 35i along b and 7.2 + 34i along c.", "The remaining notes are on the crystal's structure and ground state.", "The crystal lies 40 meV per atom above another structure of this formula, one from the Materials Project in space group P6_3/mmc."]}, "run_times": {"this_property": ["r²SCAN single point with independent-particle optics (4 atoms, 1,078 k-points, 39 empty bands): 21 min on 4 vCPUs (AMD EPYC)."]}}